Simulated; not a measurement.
{"formula": "Sc12Co6Rh", "space_group": "Im-3", "property": "magnetic ordering temperature, exchange couplings and magnons", "method": {"name": "r²SCAN linear response, with a classical Monte Carlo", "program": "The DFT code and UppASD 6.0.2"}, "notes": ["The spins are turned slightly, with all the electrons free to relax, and the energy is mapped on E = −Σ J e·e over pairs of unit vectors, so a positive J favours parallel spins.", "The Curie–Weiss temperature is much rougher than an ordering temperature, and can have the wrong sign where couplings compete.", "A coupling's neighbours are the number of such pairs that an atom of its first site has, on average.", "The remaining notes are on the crystal's structure and ground state.", "r²SCAN puts the magnetic metals Cr, Fe and Co too low in energy beside many of their compounds, so one that has been made can seem unstable, most of all where that element is among its competing phases.", "r²SCAN can give a metal moments that are too large, or that the real one lacks, and can choose the wrong order."], "caution": "Some of these results are doubtful; see the notes after them.", "structure": {"cell": {"a": 8.873}, "sites": [["Sc", "24g", 0, 0.1929, 0.2915], ["Co", "12e", 0.1207, 0, 0.5], ["Rh", "2a", 0, 0, 0]], "relaxed_in": "r²SCAN", "starting_structure": "a calculated one from the Alexandria database"}, "values": {"curie_temperature_K": 188, "mean_field_temperature_K": 269, "curie_weiss_temperature_K": 269, "model_keeps_the_order": true, "magnon_bandwidth_meV": 297, "mean_spins_by_hirshfeld_partitioning_μB": {"Co": 0.68}, "chief_couplings": [{"pair": "Co–Co", "distance_Å": 2.14, "neighbours": 1, "J_meV": 26.4}, {"pair": "Co–Co", "distance_Å": 3.53, "neighbours": 4, "J_meV": 4.5}, {"pair": "Co–Co", "distance_Å": 5.61, "neighbours": 4, "J_meV": 3.5}, {"pair": "Co–Co", "distance_Å": 5.67, "neighbours": 8, "J_meV": 0.8}, {"pair": "Co–Co", "distance_Å": 8.87, "neighbours": 2, "J_meV": 1.4}, {"pair": "Co–Co", "distance_Å": 8.87, "neighbours": 2, "J_meV": 0.8}, {"pair": "Co–Co", "distance_Å": 8.87, "neighbours": 2, "J_meV": 0.4}, {"pair": "Co–Co", "distance_Å": 9.55, "neighbours": 4, "J_meV": -0.31}, {"pair": "Co–Co", "distance_Å": 9.55, "neighbours": 8, "J_meV": -0.23}]}, "ground_state": {"method": "r²SCAN", "program": "dft", "energy_above_hull_meV_per_atom": 109, "magnetic_order": "ferrimagnetic"}, "notes_on_the_results": {"notes": ["In this calculation it is a metal. The moment on Sc (0.29 μB) counts as induced, and not as a spin. Induced moments are by Hirshfeld's partitioning. The spins of Co are given the atoms' own moments, by Hirshfeld's partitioning, since the DFT code's figure for the moment that turns with each is much smaller, or of the other sign. The magnons depend on that choice, and are rough.", "All of one atom's couplings add up to: Co +69.6 meV. The model fades them out between 12 and 24 Å, and each sum is of the faded ones, though the chief couplings are given whole.", "In the model this order is stable against every small turn, so no spiral, canting or other order lies lower.", "Moments this small change their size as they turn, which the model leaves out, so the temperatures may be wrong by a factor of two or more.", "The magnons are from linear spin-wave theory without anisotropy, and the stiffness D of ħω = Dq² is 3920 meV Å². That is an exchange stiffness A of 2.7 pJ/m. The stiffness is for the crystal's own net moment, which is 0.15 times the sum of the model's spins. With the two so far apart, neither stiffness is given as a value. The higher magnons would be broadened by the electrons' spin flips. The model holds these small moments at a fixed size, so its magnons may be far off.", "The response is on a k-mesh of 256 points, with a smearing of 0.1 eV.", "A metal's distant couplings converge slowly. In our test on 142 metals of up to 16 atoms, by the force theorem, a k-mesh 1.5 times as fine, with the couplings faded out by 36 Å, changed the mean-field temperature by a median 1%. It changed those stiffnesses and magnon speeds that we would give as values by a median 3%, and one in ten by over 14%, and it reversed the order's stability against small turns in 9 of the metals."]}, "run_times": {"this_property": ["r²SCAN single point (19 atoms, 4×4×4 k-mesh, spin-polarised, light settings): 27 s on 4 vCPUs (Intel Xeon).", "r²SCAN single point with exchange couplings (19 atoms, 256 k-points, spin-polarised): 11 min on 16 vCPUs (Intel Xeon).", "UppASD, classical Heisenberg Monte Carlo temperature scan with the model's ground state and spin waves (6 spins and 2,991 couplings per cell, supercells of some thousands of spins): 6.8 min on 2 vCPUs (AMD EPYC).", "Together these used 3.1 vCPU-hours."]}}